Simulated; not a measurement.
{"formula": "As8Te3", "space_group": "R-3m", "property": "band gap", "method": {"name": "HSE06, without phonons or spin–orbit coupling, but for the values that name the coupling", "program": "dft", "known_error": "In our tests HSE06 closed several narrow gaps, of up to 0.3 eV, and an optical one of 0.75 eV. A zero can also be false where the real crystal has a lower symmetry."}, "notes": ["The calculation keeps the crystal's symmetry, so it could miss a gap that needs orbitals or charges to order, or atoms to pair."], "values": {"band_gap_eV": 0.0, "band_gap_with_spin_orbit_eV": 0.0}, "structure": {"cell": {"a": 3.888, "c": 61.646}, "sites": [["As", "6c", 0, 0, 0.1015], ["As", "6c", 0, 0, 0.1766], ["As", "6c", 0, 0, 0.3644], ["As", "6c", 0, 0, 0.455], ["Te", "3a", 0, 0, 0], ["Te", "6c", 0, 0, 0.2756]], "relaxed_in": "r²SCAN+rVV10", "starting_structure": "a calculated one from the Alexandria database"}, "ground_state": {"method": "r²SCAN+rVV10", "program": "dft", "energy_above_hull_meV_per_atom": 46, "band_gap_eV": 0.0, "band_gap_with_spin_orbit_eV": 0.0, "magnetic_order": "none"}, "notes_on_the_results": {"notes": ["The valence and conduction bands overlap, by at least 0.38 eV.", "When HSE06 is made self-consistent with spin–orbit coupling, any gap is still under 0.05 eV."]}, "run_times": {"this_property": ["HSE06 single point with band energies (11 atoms, 64 k-points, bands at 10 k-points): 3.1 min on 16 vCPUs (AMD EPYC).", "HSE06+SOC single point with band energies (11 atoms, 64 k-points, bands at 2 k-points): 4.8 min on 32 vCPUs (AMD EPYC).", "Together these used 3.4 vCPU-hours."]}}